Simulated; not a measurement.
{"molecule": "ScCp2(SH)", "what": "The cross section and rate for the ionisation of bis(cyclopentadienyl)(sulfanyl)scandium by electrons, with its polarisability, in the gas", "formula": "C10H11SSc", "ligands": {"Cp": "cyclopentadienyl", "SH": "sulfanyl"}, "about": "Each species is calculated as one molecule in vacuum, in its lowest form found. Molecules are chosen to fill series, and some have never been made.", "series": ["The ions of MCp2(SH), in the gas", "The ions of ScCp2X, in the gas", "The ions of ScCp₃₋ₙ(SH)ₙ, in the gas"], "method": {"structure": "The lowest form found of the neutral, a singlet, from starts that the learned potential OrbMol-v2 proposed. It was relaxed in ωB97X-D3(BJ), in PySCF.", "cross_section": "The binary-encounter-Bethe (BEB) model of Kim and Rudd (Phys. Rev. A 50, 3954), a formula with no fitted constant, on the binding and kinetic energies of Hartree–Fock orbitals from PySCF 2.15.1. Those are in def2-TZVP. The level with the largest share (82%) of the orbital that ωB97X-D3(BJ)'s ion lacks is moved to ωB97M-V's vertical ionisation energy, as is any that lies above that, and the others keep Hartree–Fock's energies, which are often too deep. The rates depend strongly on those levels, so they're rougher than the peak. It's the total over all the ions that a collision gives, but leaves out excitation followed by autoionisation. Orbitals of like energies are listed together. Atoms beyond Ne have that basis uncontracted, and SBKJC core potentials, after Huo and Kim (Chem. Phys. Lett. 319, 576). Ionisation from those cores is left out.", "on_G₀W₀'s_levels": "The same sum, on ωB97X-D3(BJ)'s orbitals in that basis, with their binding energies from PySCF's G₀W₀ (density-fitted, by analytic continuation), and with no level moved. Each estimates a band of the photoelectron spectrum, without spin–orbit coupling, though beyond about 20 eV a real band often breaks up into satellites. Levels that DFT puts deeper than 40 eV only keep DFT's energies, and are marked so. A level's make-up is Löwdin's, in the free atoms' orbitals.", "dipole_and_polarisability": "ωB97M-V without its VV10 term, in PySCF, with all electrons in x2c-TZVPPall and diffuse functions. The polarisability is the electronic part alone, from the dipole in small static fields."}, "checks_against_measurements": ["On 1 measured peak cross section of a transition metal's compound, BEB on Hartree–Fock's levels is off by 0.30 Å² (2.0%), but that is too few to judge. BEB on G₀W₀'s levels is off by 9.7%.", "The rates, and the cross sections away from the peak, aren't checked.", "On 23 measured first photoelectron bands of transition metals' compounds (mostly closed shells), G₀W₀ is off by a mean of 0.25 eV (2.6%) and at most 0.7 eV, which passes the limit of 5% that was set beforehand. Their deeper levels aren't checked.", "On 16 measured polarisabilities (of hydrides, halides, three metallocenes and OsO4), ωB97M-V is off by a mean of 0.31 Å³ (3.6%), which passes the limit of 6% that was set beforehand, as do its trends. It had no case like this one, so this counts as unchecked."], "vertical_ionisation_energy_eV": {"ωB97M-V": 8.51, "PBE0-D3(BJ)": 8.22, "r²SCAN-D4": 8.06, "B2GP-PLYP-D3(BJ)": 8.44}, "Hartree–Fock_orbitals_[binding_eV,kinetic_eV,electrons]": [[8.7, 31.5, 2], [9.0, 21.1, 2, "moved to the ionisation energy"], [9.5, 25.2, 2], [9.5, 30.4, 4], [10.0, 22.1, 2], [13.3, 21.0, 2], [14.4, 27.5, 2], [14.6, 36.4, 8], [15.3, 33.2, 8], [15.5, 27.7, 2], [19.5, 26.0, 4], [20.4, 35.6, 8], [24.2, 12.6, 2], [26.5, 41.3, 8], [32.2, 38.9, 4], [44.0, 56.5, 6], [71.6, 32.5, 2], [305.9, 435.9, 20]], "BEB_cross_section_Å²": {"10 eV": 0.832, "12 eV": 3.0, "15 eV": 6.04, "20 eV": 12.0, "30 eV": 20.6, "50 eV": 27.4, "70 eV": 28.7, "100 eV": 27.6, "200 eV": 21.7, "500 eV": 12.6, "1000 eV": 7.62}, "its_peak": {"eV": 70, "Å²": 28.7}, "BEB_rate_coefficient_for_Maxwellian_electrons_m³_per_s": {"kT = 2 eV": {"value": 1.4e-15, "with_the_methods'_highest_and_lowest_ionisation_energies": [1.4e-15, 1.5e-15]}, "kT = 3 eV": {"value": 8.9e-15, "with_the_methods'_highest_and_lowest_ionisation_energies": [8.9e-15, 9.4e-15]}, "kT = 5 eV": {"value": 4.8e-14, "with_the_methods'_highest_and_lowest_ionisation_energies": [4.8e-14, 5e-14]}, "kT = 10 eV": {"value": 2.2e-13, "with_the_methods'_highest_and_lowest_ionisation_energies": [2.2e-13, 2.2e-13]}}, "on_G₀W₀'s_levels": {"G₀W₀_levels_[binding_eV,kinetic_eV,electrons,make-up]": [[8.6, 21.1, 2, "76% S 3p"], [8.6, 32.1, 2, "67% C 2p, 21% S 3p"], [9.2, 27.8, 4, "54% C 2p, 37% S 3p"], [9.2, 34.7, 2, "83% C 2p"], [9.4, 30.4, 2, "86% C 2p"], [12.4, 21.9, 2, "47% S 3p, 23% H 1s"], [13.1, 30.2, 2, "84% C 2p"], [13.3, 37.0, 8, "78% C 2p"], [13.8, 25.2, 2, "87% C 2p"], [13.9, 34.6, 8, "70% C 2p, 26% H 1s"], [17.7, 26.4, 4, "56% C 2p, 30% H 1s"], [18.2, 36.4, 8, "49% C 2p, 25% C 2s"], [20.6, 12.9, 2, "70% S 3s"], [22.6, 42.0, 8, "54% C 2s, 29% C 2p"], [27.1, 39.6, 4, "62% C 2s, 24% C 2p"], [37.8, 55.8, 6, "97% Sc 3p"], [61.4, 32.1, 2, "96% Sc 3s", "DFT's"], [279.9, 435.4, 20, "99% C 1s", "DFT's"]], "BEB_cross_section_Å²": {"10 eV": 1.12, "12 eV": 3.34, "15 eV": 7.29, "20 eV": 14.2, "30 eV": 24.0, "50 eV": 31.3, "70 eV": 32.5, "100 eV": 31.1, "200 eV": 24.2, "500 eV": 14.0, "1000 eV": 8.43}, "its_peak": {"eV": 68, "Å²": 32.5}, "BEB_rate_coefficient_for_Maxwellian_electrons_m³_per_s": {"kT = 2 eV": 1.6e-15, "kT = 3 eV": 1e-14, "kT = 5 eV": 5.6e-14, "kT = 10 eV": 2.5e-13}, "agreement": "Its first level, at 8.57 eV, is 1% above ωB97M-V's vertical ionisation energy. Its peak is 13% above that on Hartree–Fock's levels, and its rate at kT = 3 eV is 17% above theirs."}, "in_ωB97M-V": {"dipole_moment_D": 3.29, "mean_polarisability_Å³": 23.2}, "atoms_in_ωB97X-D3(BJ)_Å": "Sc 0.000 0.000 0.000; C 0.340 2.395 0.329; C 1.444 1.726 0.917; C 2.175 1.095 -0.123; C 1.516 1.366 -1.347; C 0.384 2.173 -1.069; H -0.427 2.964 0.858; H 1.691 1.702 1.979; H 3.079 0.498 -0.001; H 1.820 1.011 -2.334; H -0.338 2.538 -1.798; C 1.260 -1.546 1.421; C 1.052 -2.192 0.177; C -0.342 -2.419 0.030; C -0.993 -1.904 1.176; C -0.003 -1.356 2.033; H 2.220 -1.231 1.827; H 1.828 -2.472 -0.537; H -0.829 -2.887 -0.827; H -2.067 -1.907 1.360; H -0.183 -0.877 2.997; S -2.124 0.332 -1.132; H -2.732 -0.838 -0.895", "run_times": ["ωB97X-D3(BJ) relaxations of a neutral species, with its vibrations, and its single points in four functionals and with spin–orbit coupling, and its ions at that structure, its Hartree–Fock orbitals and its dipole in small fields, in PySCF (23 atoms): 1,761 s on 16 vCPUs (AMD EPYC).", "ωB97X-D3(BJ) single points of a neutral and its cation, with the neutral's Hartree–Fock orbitals and G0W0 levels, in PySCF (23 atoms): 541 s on 16 vCPUs (AMD EPYC)."]}